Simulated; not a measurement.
{"formula": "Mg2In2Se5", "space_group": "P-3m1", "property": "doping limits", "method": {"name": "r²SCAN+rVV10 supercells of the charged native defects, at one k-point, corrected for their size, and set against HSE06's band edges", "program": "VASP 6.6.1, with our DFT code for the band edges and the permittivity, and pydefect 0.10.1 for the correction", "known_error": "Where two crystals' limits differed by 0.75 eV or more, the one with the lower value had reached the higher measured carrier density in 26 of 26 p-type pairs, mostly against three oxides, and 36 of 47 n-type ones, and in wide gaps the limits can be too hopeful by 0.7 eV or more."}, "notes": ["The limits are from vacancies of Mg, In and Se; interstitial Mg, In and Se; the antisites Se on Mg, Se on In, Mg on Se, In on Se, In on Mg and Mg on In. Net charges are in brackets, with any spin. With its electrons paired, each is taken at its usual charges, or, if it has none, at growing charges of both signs, up to one that is too great for it, and beyond 4 only as far as its ions' full charges lead. Unpaired electrons are tried where one of those states has a level for them. A listed state needn't be the defect's stable one anywhere in the gap, and at a high charge may include carriers that the host traps beside it. The supercell has 63 atoms, and its images lie 10.6 Å apart. There, at one mean-value k-point, away from Γ, VASP relaxed 99 defect structures with PBEsol, and then, with r²SCAN+rVV10, each defect's best at each charge that it held. A relaxation stops, often at its first step in the second functional, once it is predicted to gain under 4 meV more in the first or 8 meV in the second, and that gain is counted. One that runs out of steps may have up to 50 meV left. The size correction (after Kumagai and Oba) uses a static permittivity of 9.0 to 13.5 by axis.", "A limit is the Fermi level at which the first of these native defects costs nothing, and says nothing of whether a dopant dissolves or is shallow."], "caution": "The crystal's structure or ground state is in some doubt; see the notes after the results.", "structure": {"cell": {"a": 4.021, "c": 16.431}, "sites": [["Mg", "2d", "1/3", "2/3", 0.0957], ["In", "2d", "1/3", "2/3", 0.6714], ["Se", "1a", 0, 0, 0], ["Se", "2d", "1/3", "2/3", 0.404], ["Se", "2d", "1/3", "2/3", 0.8233]], "relaxed_in": "r²SCAN+rVV10", "starting_structure": "a calculated one, made by putting other elements into a structure from the Materials Project or the Crystallography Open Database and relaxing it with the learned potential PET-OMat"}, "values": {"host_band_gap_eV": 1.45, "p_type_limit_above_valence_band_eV": 0.89, "n_type_limit_below_conduction_band_eV": -0.02, "growth_for_these_limits": "the best for each doping"}, "ground_state": {"method": "r²SCAN+rVV10", "program": "our DFT code", "energy_above_hull_meV_per_atom": 11, "magnetic_order": "none"}, "notes_on_the_results": {"notes": ["Aligned by the mean electrostatic potential, HSE06's valence-band top lies 0.27 eV below r²SCAN+rVV10's, and its conduction-band bottom 0.13 eV above r²SCAN+rVV10's, whose gap is 1.05 eV with the supercell's settings. The chemical potentials are bounded by the crystal's competing phases, calculated in our DFT code with r²SCAN+rVV10 at 0 K. Any lower form of its own formula is ignored. These energies put the crystal 11 meV per atom above its competing phases of other formulas, which is within the functional's error, so it is taken as level with them, which narrows the chemical potentials' range or fixes them.", "p-type limit: 0.89 eV, counted from the valence-band top into the gap. With the Fermi level there, In on Mg (+) costs nothing. This is with chemical potentials, counted from the elements at 0 K, of −2.88 eV for Mg, −1.64 eV for In and −0.07 eV for Se, in equilibrium with solid MgSe from the Materials Project, solid MgIn₂Se₄ from the Materials Project and solid MgSe₂ from the Materials Project.", "In that growth, with the Fermi level at the valence-band top, the formation energies, in the order in which the donors would pin it, are −0.89 eV for In on Mg (+), −0.40 eV for Se on Mg (2+), −0.28 eV for the Se vacancy (2+), −0.03 eV for interstitial In (3+), 0.00 eV for interstitial Mg (2+), 0.62 eV for In on Se (3+), 1.07 eV for Mg on Se (4+), 0.71 eV for Se on Mg (+, spin 1/2), 1.42 eV for Mg on Se (2+), 1.87 eV for In on Se (2+, spin 1/2), 1.21 eV for Se on In (+), 1.80 eV for interstitial In (+) and 2.90 eV for In on Se (+). In on Mg (+) has 6 Se at 2.72 to 2.81 Å, where Mg had 6 Se at 2.68 to 2.80 Å.", "n-type limit: −0.02 eV, counted from the conduction-band bottom into the gap, and so inside the band. Only with the Fermi level there would Mg on In (−) cost nothing. By HSE06's edges that is too near the edge to tell whether n-type doping is hindered. This is with chemical potentials, counted from the elements at 0 K, of −2.08 eV for Mg, −0.45 eV for In and −0.86 eV for Se, in equilibrium with solid MgSe from the Materials Project, solid MgIn₂Se₄ from the Materials Project and solid InSe from the Materials Project.", "In that growth, with the Fermi level at the conduction-band bottom, the formation energies, in the order in which the acceptors would pin it, are 0.02 eV for Mg on In (−), 1.68 eV for the In vacancy (3−), 1.35 eV for the Se vacancy (2−), 1.37 eV for the Mg vacancy (2−), 3.02 eV for In on Se (3−), 2.24 eV for the In vacancy (2−, spin 1/2), 4.77 eV for Mg on Se (4−), 2.58 eV for In on Se (2−, spin 1/2), 1.36 eV for the Se vacancy (−, spin 1/2), 4.25 eV for Mg on Se (3−, spin 1/2), 6.21 eV for Se on Mg (4−), 3.14 eV for interstitial Se (2−), 3.47 eV for Se on Mg (2−), 1.81 eV for In on Mg (−), 2.02 eV for the Mg vacancy (−, spin 1/2), 4.55 eV for Mg on Se (2−), 2.29 eV for In on Se (−), 3.49 eV for interstitial Se (−, spin 1/2) and 3.58 eV for Se on Mg (−, spin 1/2). Where a defect costs more at a greater charge, by these energies it never takes that charge with the Fermi level in the gap. For a lower form of Mg on Se (2−) there is only a rough estimate from PBEsol, by which it would pin the Fermi level later. Mg on In (−) has 4 Se at 2.46 to 2.59 Å, where In had 4 Se at 2.50 to 2.63 Å.", "Se on Mg (4+), Se on Mg (3+), Se on In (3+), Se on In (2+), In on Se (5+) and In on Se (4+) are left out, since each doesn't hold that charge here, and takes electrons from the valence band or from distant atoms. Se on Mg (3−) and Mg on Se (−) are left out, since each doesn't hold that charge here, and gives electrons to the conduction band or to distant atoms. Whether a defect holds a charge was tested only in PBEsol or r²SCAN, so a state that is left out might be held with the Fermi level between r²SCAN's band edge and HSE06's. The n-type limit lies beyond r²SCAN's own band edge, so such a state could pin the Fermi level sooner. A hole or an electron in a wide orbital that is made of a band's own states is taken to move with that band's edge from r²SCAN to HSE06. The formation energies above include that change, which is 0.26 eV for In on Mg (−).", "The remaining notes are on the crystal's structure and ground state.", "At its size, the gap in r²SCAN+rVV10 is typically 20 to 40% too narrow, by our tests, and can be under half the real one."]}, "run_times": {"this_property": ["Our DFT code, r²SCAN single point, 2 runs (9 atoms): 5 s (72 k-points) and 7 s (225 k-points) on 4 vCPUs.", "Our DFT code, r²SCAN single point with band energies, 2 runs (9 atoms, 72 k-points): 6 s (bands at 4 k-points) and 10 s (bands at 59 k-points) on 4 vCPUs.", "Our DFT code, HSE06 single point (9 atoms, 98 k-points): 62 s on 16 vCPUs (Intel Xeon).", "Our DFT code, r²SCAN single point with band energies (9 atoms, 98 k-points, bands at 4 k-points): 7 s on 4 vCPUs (Intel Xeon 6975P-C).", "Our DFT code, r²SCAN DFPT Γ-point phonons, permittivity and Born charges with their ground state (9 atoms, 144 k-points, 288-point k-mesh for the density and further k-points of its own for the field's response): 3.3 min on 4 vCPUs (AMD EPYC 9R45).", "pydefect, finite-size charge corrections, 131 runs: 2 to 3 s each on 4 vCPUs, summing to 6.4 min.", "Its runs, timed or not, include those on the perfect crystal, and any on an element, but not those behind its hull of competing phases."]}}